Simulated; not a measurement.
{"formula": "Al3BC3", "space_group": "P6_3cm", "property": "orbital make-up of the electronic states", "method": {"name": "r²SCAN, with Löwdin's projections of the states", "program": "our DFT code", "known_error": "In our tests on 61 crystals, our DFT code and VASP agreed within 0.05 eV on a centre and 1 point on a share nine times in ten, but another choice of orbitals often changes a share by 10 to 60% of itself, and typically moves a centre by 0.1 eV, or by 0.3 for an early metal's d and 0.7 for a metal's p."}, "notes": ["Our DFT code projects the states on free atoms' orbitals, made orthogonal by Löwdin's method, and our own script averages over energy, so counts and shares are approximate.", "A shell's centre is the mean energy of the middle 80% of its filled states, over all its element's atoms, and its marks are the means around their 10% and 90% points. Its count includes its share of the bonds, so a formally empty shell has one too.", "Energies are from the valence-band top, and states are counted down to −17 eV. A shell may have gaps between its marks, so its centre is a mean and needn't be a level. Weight in a distant band can pull a mark far out, and the centre too.", "The shares of the highest filled and the lowest empty state are means over any states that are degenerate with them. Those within 0.3 eV can differ, since a flatter band nearby can outweigh that state.", "The rest of the states lies in shells that aren't named, such as most elements' outer s, or in no orbital, as between the atoms.", "The remaining notes are on the crystal's structure and ground state.", "The gap in r²SCAN is typically 20 to 30% too narrow, by our tests."], "structure": {"cell": {"a": 5.901, "c": 15.854}, "sites": [["Al", "2a", 0, 0, 0], ["Al", "4b", "1/3", "2/3", 0.0288], ["Al", "6c", 0.3201, 0, 0.1442], ["Al", "6c", 0.3474, 0, 0.8894], ["B", "2a", 0, 0, 0.2767], ["B", "4b", "1/3", "2/3", 0.2608], ["C", "2a", 0, 0, 0.186], ["C", "2a", 0, 0, 0.3665], ["C", "4b", "1/3", "2/3", 0.1702], ["C", "4b", "1/3", "2/3", 0.3512], ["C", "6c", 0.3331, 0, 0.0169]], "relaxed_in": "r²SCAN", "starting_structure": "a calculated one from the Alexandria database"}, "values": {"filled_shells": {"Al 3p": {"electrons_per_atom": 1.4, "centre_eV": null, "lower_mark_eV": null, "upper_mark_eV": -1.6}, "B 2p": {"electrons_per_atom": 2.0, "centre_eV": null, "lower_mark_eV": null, "upper_mark_eV": -2.2}, "C 2p": {"electrons_per_atom": 3.9, "centre_eV": -3.23, "lower_mark_eV": -6.3, "upper_mark_eV": -1.0}}, "shares_within_0.3_eV_of_the_valence_band_top_percent": {"C 2p": 92, "Al 3p": 4, "the rest": 4}, "shares_within_0.3_eV_of_the_conduction_band_bottom_percent": {"B 2p": 41, "Al 3p": 20, "C 2p": 15, "the rest": 23}, "shares_of_the_highest_filled_state_percent": {"C 2p": 95, "Al 3p": 1, "the rest": 4}, "shares_of_the_lowest_empty_state_percent": {"B 2p": 43, "Al 3p": 21, "C 2p": 12, "the rest": 24}}, "ground_state": {"method": "r²SCAN", "program": "our DFT code", "energy_above_hull_meV_per_atom": 0, "magnetic_order": "none"}, "notes_on_the_results": {"notes": ["Part of Al 3p lies far down, among the s bands, which pull its lower mark down to −12.7 eV, and can pull its centre too, which comes out at −6.25 eV, so neither is given as a value.", "Part of B 2p lies far down, among the s bands, which pull its lower mark down to −12.3 eV, and can pull its centre too, which comes out at −6.23 eV, so neither is given as a value."]}, "run_times": {"this_property": ["Our DFT code, r²SCAN single point with density of states (42 atoms, 75 k-points, 484-point k-mesh for the density of states): 54 s on 16 vCPUs (AMD EPYC)."]}}